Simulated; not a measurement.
{"formula": "Ti3Ni2Pd2Sb4", "space_group": "Pm", "property": "relaxed structure and formation energy", "method": {"name": "r²SCAN", "program": "dft", "known_error": "On compounds other than oxides and halides in our tests, it missed measured formation enthalpies by 0.06 eV per atom and volumes by 1.6% on average. Its competing phases and elements may have used any of our builds. Put on one zero, their energies agreed within 0.13 meV per atom in nine of ten, but about one magnetic run in fifty ended in another state."}, "notes": ["A learned potential took the relaxation's first steps, and DFT finished it. No distortion of lower symmetry was looked for, except any that an order of spins or orbitals brings, so the crystal may be unstable against one.", "The values with spin–orbit coupling rest on a further run, with no atom moved. All the others leave it out.", "The hull is built from a list of measured and predicted phases of these elements, in the same method. Most of those were relaxed by a learned potential and then loosely by DFT, which in a few left the potential's cell as it was.", "In our tests the cohesive energies of 22 transition metals missed by 0.4 eV per atom on average, and a compound carries its elements' errors in proportion.", "The states at the Fermi level are averaged over about 0.1 eV.", "A label such as Ti1 counts that element's sites, in the structure's order.", "Our list of phases has no other structure of this formula, so none was compared."], "structure": {"cell": {"a": 6.66, "b": 4.019, "c": 7.555, "beta": 90.54}, "sites": [["Ti", "1a", 0, 0, 0], ["Ti", "1a", 0.4758, 0, 0.9179], ["Ti", "1b", 0.557, 0.5, 0.4929], ["Ni", "1a", 0.4134, 0, 0.2603], ["Ni", "1b", 0.6269, 0.5, 0.1464], ["Pd", "1a", 0.8809, 0, 0.6364], ["Pd", "1b", 0.1716, 0.5, 0.777], ["Sb", "1a", 0.281, 0, 0.5724], ["Sb", "1a", 0.7932, 0, 0.3023], ["Sb", "1b", 0.2472, 0.5, 0.1279], ["Sb", "1b", 0.7536, 0.5, 0.8327]], "relaxed_in": "r²SCAN", "before_relaxation": {"source": "a calculated one from the Open Quantum Materials Database", "space_group": "Pm", "cell": {"a": 6.603, "b": 4.047, "c": 7.625, "beta": 90.51}, "sites": [["Ti", "1a", 0, 0, 0], ["Ti", "1a", 0.4755, 0, 0.9164], ["Ti", "1b", 0.5593, 0.5, 0.4946], ["Ni", "1a", 0.414, 0, 0.2596], ["Ni", "1b", 0.635, 0.5, 0.1494], ["Pd", "1a", 0.8757, 0, 0.6381], ["Pd", "1b", 0.1764, 0.5, 0.7763], ["Sb", "1a", 0.2804, 0, 0.5709], ["Sb", "1a", 0.8007, 0, 0.3049], ["Sb", "1b", 0.2479, 0.5, 0.1268], ["Sb", "1b", 0.7535, 0.5, 0.8348]]}}, "values": {"formation_energy_eV_per_atom": -0.509, "energy_above_hull_meV_per_atom": 134, "cohesive_energy_eV_per_atom": 4.3, "band_gap_eV": 0.0, "states_at_fermi_level_per_eV_per_atom": 0.24, "unenhanced_sommerfeld_coefficient_mJ_per_K2_per_mol_of_atoms": 0.56, "density_g_per_cm3": 7.89, "volume_Å3_per_atom": 18.38, "magnetic_order": "none", "formation_energy_with_spin_orbit_eV_per_atom": -0.505, "band_gap_with_spin_orbit_eV": 0.0, "states_at_fermi_level_with_spin_orbit_per_eV_per_atom": 0.24, "dimensions_of_bonding": 3, "is_polar": true, "nearest_neighbours_Å": {"Ni–Sb": 2.5, "Pd–Sb": 2.59, "Ti–Ni": 2.62, "Ti–Sb": 2.68}, "neighbours": {"Ti1": "5 Sb (1 at 2.68, 2 at 2.77 and 2 at 2.88 Å), 3 Pd (1 at 2.85 and 2 at 2.87 Å) and 1 Ti at 3.23 Å", "Ti2": "3 Ni (1 at 2.62 and 2 at 2.83 Å), 5 Sb (2 at 2.81, 1 at 2.90 and 2 at 2.99 Å), 2 Pd at 3.04 Å and 1 Ti at 3.23 Å", "Ti3": "3 Ni (1 at 2.66 and 2 at 2.83 Å), 5 Sb (2 at 2.79, 1 at 2.87 and 2 at 2.94 Å) and 3 Pd (2 at 3.13 and 1 at 3.36 Å)", "Ni1": "4 Sb (2 at 2.50, 1 at 2.53 and 1 at 2.55 Å), 2 Ni at 2.61 Å and 3 Ti (1 at 2.62 and 2 at 2.83 Å)", "Ni2": "4 Sb (1 at 2.52, 1 at 2.53 and 2 at 2.57 Å), 2 Ni at 2.61 Å and 3 Ti (1 at 2.66 and 2 at 2.83 Å)", "Pd1": "4 Sb (1 at 2.59, 2 at 2.64 and 1 at 2.71 Å), 3 Ti (1 at 2.85 and 2 at 3.13 Å) and 2 Pd at 2.98 Å", "Pd2": "4 Sb (2 at 2.64, 1 at 2.69 and 1 at 2.82 Å), 5 Ti (2 at 2.87, 2 at 3.04 and 1 at 3.36 Å) and 2 Pd at 2.98 Å", "Sb1": "1 Ni at 2.53 Å, 3 Pd (2 at 2.64 and 1 at 2.71 Å) and 3 Ti (2 at 2.79 and 1 at 2.90 Å)", "Sb2": "3 Ni (1 at 2.55 and 2 at 2.57 Å), 1 Pd at 2.59 Å and 3 Ti (1 at 2.68 and 2 at 2.94 Å)", "Sb3": "3 Ni (2 at 2.50 and 1 at 2.53 Å), 1 Pd at 2.69 Å and 4 Ti (2 at 2.77 and 2 at 2.99 Å)", "Sb4": "1 Ni at 2.52 Å, 3 Pd (2 at 2.64 and 1 at 2.82 Å) and 5 Ti (2 at 2.81, 1 at 2.87 and 2 at 2.88 Å)"}, "shortest_distances_of_other_pairs_Å": {"Sb–Sb": 3.82}, "lowest_mixture_of_other_formulas": [{"formula": "Ti3Ni4Sb4", "space_group": "I-42m", "share_of_atoms": 0.5, "formation_energy_eV_per_atom": -0.629, "structure_is_from": "OQMD"}, {"formula": "Ti3Pd4Sb4", "space_group": "I-42m", "share_of_atoms": 0.5, "formation_energy_eV_per_atom": -0.656, "structure_is_from": "OQMD"}], "energy_above_that_mixture_meV_per_atom": 134}, "notes_on_the_results": {"notes": ["The formation energy is relative to ω-Ti (lower in r²SCAN than its usual form), ferromagnetic fcc Ni, fcc Pd (ferromagnetic in r²SCAN, unlike the real metal; the moments lower that metal by about 10 meV per Pd atom) and rhombohedral Sb.", "No lower state came from starting with parallel or opposed spins.", "It has no gap, as the valence and conduction bands overlap, by at least 0.21 eV.", "With spin–orbit coupling it has no gap, as the valence and conduction bands overlap by at least 0.21 eV. Without it there is none, as they overlap by at least 0.21 eV. The two overlaps come from different k-points, so a change in them needn't all be the coupling's."]}, "run_times": {"relaxation_and_ground_state": ["The learned potential PET-OMat, first guess at the structure, which DFT may not use (11 atoms): 8 s on 4 vCPUs (Intel Xeon).", "r²SCAN single point, 5 runs (11 atoms): from 21 s (168 k-points, light settings) to 35 s (48 k-points, spin-polarised) on 4 vCPUs (AMD EPYC), summing to 2.3 min.", "r²SCAN single point, 8 runs: from 17 s (11 atoms, 168 k-points, spin-polarised, light settings) to 47 s (22 atoms, 96 k-points, spin-polarised, light settings) on 16 vCPUs (AMD EPYC), summing to 3.9 min.", "r²SCAN relaxation (11 atoms, 180 k-points, 7 steps): 25 s on 16 vCPUs (AMD EPYC).", "r²SCAN single point with band energies, 2 runs (11 atoms, 216 k-points): 35 s (bands at 303 k-points) and 1.8 min (bands at 1,036 k-points) on 16 vCPUs (AMD EPYC).", "r²SCAN single point with band energies (11 atoms, 216 k-points, bands at 15 k-points): 54 s on 4 vCPUs (AMD EPYC).", "r²SCAN single point with density of states (11 atoms, 96 k-points, 768-point k-mesh for the density of states): 29 s on 16 vCPUs (AMD EPYC).", "r²SCAN+SOC single point with density of states (11 atoms, 96 k-points, 768-point k-mesh for the density of states): 80 s on 16 vCPUs (AMD EPYC).", "r²SCAN+SOC single point with band energies (11 atoms, 96 k-points, bands at 14 k-points): 29 s on 16 vCPUs (AMD EPYC).", "Together these used 2.6 vCPU-hours."]}}